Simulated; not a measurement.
{"material": "amorphous SiO₂/largely crystalline HfO₂ with an oxide layer of 75% Lu and 25% Sr", "family": "dipole layers between amorphous silica and largely crystalline hafnia", "design": {"dopant": "Lu", "codopant": "Sr", "share": 25}, "added_cations_1e14_per_cm2": {"Lu": 5.44, "Sr": 1.81}, "method": "Learned potentials made this structure. NEP89 quenched the two films, and PET-MAD relaxed them, and then, with every mass set to 25 u, melted the middle of the stack at 5000 K, held it at 3200 K for 4.5 ps, cooled it to 1400 K in 9 ps and then to 100 K, and relaxed it. r²SCAN at 500 eV (PAW, Γ point, dipole correction) then relaxed it for up to 12 steps, towards 0.12 eV/Å. Atoms tagged 0 stayed where the potentials put them, and those tagged 2 moved as one body. The undoped stacks' and crystalline oxides' values were calculated beforehand in the DFT code, with the same PAW files. A threshold shift is the vacuum step of a blank, which is the same stack with a layer of HfO₂, less this stack's.", "check_against_measurements": "This method missed its check: for six elements, differences between mean shifts were 0.32 V off, where 0.25 was allowed and predicting no change gives 0.44. That supports a large change's direction, and not its size. The other quantities are unchecked. No measured shift was compared for Lu. Measured with Sr alone, in other stacks: the most negative of five caps of unknown dose (Kirsch et al., Applied Physics Letters, 2008), whose shifts were 0.25 to 0.6 V in size (Sivasubramani et al., VLSI Symposium 2007).", "limits": "There is no silicon channel, gate metal or fixed charge, and the layer was put at the interface by hand. The potentials have no explicit long-range electrostatics. PET-MAD's energies favour large dipoles more than r²SCAN's do, so it probably exaggerates differences between layers. The slab's free faces can set its gap. The melt's height is fixed by an assumed volume for each oxide, which the added thickness mostly repeats.", "note": "This is one small glass. Its step scatters from glass to glass by 0.6 to 1.2 V, depending on the layer, so only the mean of many is a prediction. A state's shares are as the DFT code divides it among the atoms, and another division would give other shares.", "zero_of_the_shifts": "The blank only adds HfO₂ to HfO₂, which should shift nothing, yet its vacuum step lies 0.26 ± 0.05 V from that of the stack with no layer, for an unknown cause. So the zero of these shifts is unsure by about that much, and those from the blank were mostly more negative than the measured ones.", "threshold_shift_of_all_cells_V": {"mean": -0.418, "standard_error": 0.079, "cells": 126, "mean_from_the_stack_with_no_layer": -0.154}, "r2SCAN": {"vacuum_step_hafnia_less_silica_eV": -1.526, "slab_gap_eV": 3.803, "highest_filled_state_shares": {"Si": 0.04, "O": 0.95, "Hf": 0.0, "Lu": 0.0, "Sr": 0.01}, "lowest_empty_state_shares": {"Si": 0.01, "O": 0.54, "Hf": 0.38, "Lu": 0.06, "Sr": 0.01}, "threshold_shift_V": -0.269, "largest_force_left_eV_per_angstrom": 0.091, "dopants": {"Lu": {"effective_coordination_number": 5.49, "oxygen_bond_angstrom": 2.234, "share_of_its_oxygens_on_Si": 0.38, "share_of_its_oxygens_on_Hf": 0.81}, "Sr": {"effective_coordination_number": 5.1, "oxygen_bond_angstrom": 2.55, "share_of_its_oxygens_on_Si": 0.42, "share_of_its_oxygens_on_Hf": 0.75}}, "Si_O_Si_bridges": 42, "oxygens_on_one_Si": 12, "O_O_bonds": 0}, "structure_from_the_learned_potentials": {"cell_angstrom": [10.5, 10.5, 29.0], "elements": "Si O O Si O O Si O O O O O O O O O O O Si Si O Si O O O O Si Si O O Si O O Si Si O Si O Si Si O O O O Si Si O O O O O O O Si Si O O O Si Si Si O O Si O O O Si O O O Si O O O O Hf O O O O Hf O O O O Hf O O O O O O Hf O Hf O O Hf O O O O Hf Hf Hf Hf Hf O Hf Hf Hf Hf O Hf Hf Hf O Hf O O O O Hf O Hf O O O O O O O O O O Hf O O Hf O Hf O O O O O O O Lu Lu O Sr Lu O Lu O O Lu Lu O Sr O", "tags": "0010011010001101100100001001101110110010011110000110110111001001011101011112112111121122221212222122122211212111212211221112211122121222112221121111111111111111111", "positions_angstrom": [[9.808, 4.388, 6.12], [6.827, 3.411, 7.914], [0.367, 3.859, 12.499], [0.954, 9.727, 6.568], [6.502, 7.398, 5.572], [5.014, 6.786, 9.913], [3.032, 4.511, 9.284], [2.878, 5.903, 8.476], [8.613, 7.483, 9.914], [0.759, 0.532, 5.582], [5.803, 4.938, 6.124], [9.678, 7.114, 7.576], [5.599, 5.863, 12.33], [1.666, 1.859, 11.292], [9.866, 4.404, 7.735], [3.08, 8.306, 9.463], [9.261, 9.55, 12.089], [4.779, 7.23, 7.409], [6.358, 0.833, 6.556], [8.692, 0.325, 11.33], [8.28, 4.0, 5.726], [10.03, 7.358, 6.013], [0.396, 3.266, 5.628], [7.738, 0.859, 7.455], [6.195, 4.532, 10.237], [0.888, 8.255, 5.887], [6.811, 3.658, 6.318], [9.998, 7.042, 10.673], [2.415, 9.896, 11.428], [4.859, 0.7, 7.272], [0.074, 4.27, 9.171], [0.966, 7.568, 14.202], [8.446, 3.273, 15.435], [3.263, 0.778, 7.706], [5.828, 3.366, 9.169], [3.539, 4.845, 10.835], [3.914, 7.117, 8.752], [10.159, 9.804, 7.59], [5.913, 1.598, 11.533], [6.037, 6.415, 6.767], [4.265, 3.652, 8.733], [0.988, 9.968, 18.052], [5.99, 1.977, 9.925], [1.632, 3.793, 9.096], [5.073, 5.505, 10.872], [0.844, 1.93, 6.433], [7.196, 6.24, 7.926], [6.655, 10.052, 5.575], [10.175, 5.834, 5.446], [0.695, 8.108, 10.473], [0.033, 5.677, 9.958], [2.39, 1.992, 6.996], [2.667, 7.416, 12.138], [2.91, 0.859, 10.917], [7.415, 8.677, 5.969], [7.077, 0.424, 11.61], [9.967, 3.138, 10.139], [3.15, 0.905, 9.312], [9.21, 0.554, 8.102], [8.287, 7.394, 8.344], [0.536, 10.181, 16.447], [6.299, 2.237, 5.711], [8.869, 8.301, 5.325], [2.245, 8.374, 10.889], [10.222, 1.77, 7.632], [9.491, 1.63, 12.04], [10.153, 8.897, 16.039], [5.087, 5.777, 13.851], [7.6, 8.695, 7.611], [9.023, 0.392, 9.709], [2.43, 9.941, 7.236], [0.22, 2.598, 11.511], [4.29, 9.974, 18.08], [2.575, 4.985, 20.048], [2.819, 1.777, 18.407], [6.022, 8.925, 23.664], [4.248, 0.99, 19.508], [0.791, 7.093, 18.371], [2.523, 8.928, 23.666], [7.214, 10.316, 17.811], [9.498, 5.355, 19.951], [7.058, 6.883, 15.605], [5.934, 5.045, 19.894], [4.268, 6.523, 21.662], [3.617, 5.124, 13.974], [7.25, 5.587, 17.253], [4.266, 2.525, 23.238], [9.52, 6.486, 23.623], [0.77, 9.247, 21.853], [2.52, 3.673, 23.675], [2.451, 7.575, 16.314], [6.017, 1.232, 23.609], [6.121, 8.242, 16.791], [2.52, 10.362, 22.132], [0.762, 1.277, 21.653], [6.022, 10.363, 22.136], [4.266, 1.272, 21.652], [9.804, 6.673, 12.244], [9.521, 10.367, 22.139], [9.522, 8.93, 23.67], [0.395, 2.957, 18.818], [4.271, 9.245, 21.847], [7.77, 1.276, 21.656], [4.272, 7.779, 23.242], [0.81, 5.01, 18.97], [5.943, 8.725, 18.689], [0.767, 2.525, 23.243], [0.946, 1.1, 19.375], [6.015, 3.674, 23.665], [6.358, 10.057, 15.8], [7.662, 5.661, 19.177], [7.546, 1.171, 19.264], [7.773, 7.779, 23.243], [1.192, 5.174, 15.074], [6.018, 5.113, 22.142], [2.519, 5.114, 22.148], [2.945, 4.457, 15.817], [2.379, 5.128, 17.633], [0.771, 7.781, 23.248], [9.518, 1.234, 23.613], [4.533, 9.901, 15.11], [1.92, 10.209, 15.586], [10.212, 4.981, 17.216], [9.52, 5.116, 22.149], [7.773, 6.525, 21.66], [0.451, 6.765, 16.122], [8.998, 6.643, 15.195], [5.075, 7.23, 14.545], [7.771, 3.999, 21.856], [7.774, 9.248, 21.85], [2.476, 10.389, 20.096], [2.52, 6.486, 23.619], [9.521, 0.3, 19.878], [2.516, 1.232, 23.604], [0.769, 4.0, 21.861], [6.023, 6.483, 23.613], [9.721, 3.032, 16.864], [5.762, 1.516, 16.055], [4.265, 3.996, 21.85], [7.768, 2.527, 23.242], [9.517, 3.676, 23.675], [4.156, 5.296, 18.838], [4.384, 7.279, 18.784], [0.766, 6.528, 21.665], [10.324, 1.138, 16.548], [7.554, 7.608, 19.159], [4.69, 4.434, 17.062], [7.499, 8.832, 14.695], [8.152, 2.767, 18.094], [6.562, 3.441, 16.478], [2.589, 8.401, 18.195], [4.325, 1.113, 11.68], [9.825, 8.228, 19.775], [3.561, 0.994, 16.3], [6.278, 2.732, 12.569], [9.472, 8.36, 13.765], [2.61, 2.641, 15.556], [6.346, 5.089, 14.689], [1.357, 5.75, 12.984], [3.047, 8.457, 14.472], [6.048, 10.278, 20.06], [8.204, 3.925, 13.08], [5.798, 2.169, 19.105]]}, "structure_after_r2SCAN": {"cell_angstrom": [10.5, 10.5, 29.0], "elements": "Si O O Si O O Si O O O O O O O O O O O Si Si O Si O O O O Si Si O O Si O O Si Si O Si O Si Si O O O O Si Si O O O O O O O Si Si O O O Si Si Si O O Si O O O Si O O O Si O O O O Hf O O O O Hf O O O O Hf O O O O O O Hf O Hf O O Hf O O O O Hf Hf Hf Hf Hf O Hf Hf Hf Hf O Hf Hf Hf O Hf O O O O Hf O Hf O O O O O O O O O O Hf O O Hf O Hf O O O O O O O Lu Lu O Sr Lu O Lu O O Lu Lu O Sr O", "tags": "0010011010001101100100001001101110110010011110000110110111001001011101011112112111121122221212222122122211212111212211221112211122121222112221121111111111111111111", "positions_angstrom": [[9.808, 4.388, 6.12], [6.827, 3.411, 7.914], [0.261, 3.8, 12.459], [0.954, 9.727, 6.568], [6.502, 7.398, 5.572], [5.009, 6.776, 9.913], [3.021, 4.502, 9.264], [2.878, 5.903, 8.476], [8.583, 7.472, 9.911], [0.759, 0.532, 5.582], [5.803, 4.938, 6.124], [9.678, 7.114, 7.576], [5.551, 5.808, 12.323], [1.604, 1.828, 11.266], [9.866, 4.404, 7.735], [3.057, 8.287, 9.469], [9.164, 9.494, 12.054], [4.779, 7.23, 7.409], [6.358, 0.833, 6.556], [8.622, 0.288, 11.304], [8.28, 4.0, 5.726], [10.03, 7.358, 6.013], [0.396, 3.266, 5.628], [7.738, 0.859, 7.455], [6.194, 4.518, 10.229], [0.888, 8.255, 5.887], [6.811, 3.658, 6.318], [9.952, 7.003, 10.659], [2.37, 9.883, 11.408], [4.859, 0.7, 7.272], [0.065, 4.24, 9.165], [0.772, 7.481, 14.122], [8.166, 3.129, 15.366], [3.263, 0.778, 7.706], [5.824, 3.355, 9.161], [3.517, 4.835, 10.815], [3.914, 7.117, 8.752], [10.159, 9.804, 7.59], [5.862, 1.581, 11.503], [6.037, 6.415, 6.767], [4.265, 3.652, 8.733], [0.47, 9.747, 18.128], [5.952, 1.955, 9.897], [1.624, 3.777, 9.088], [5.055, 5.479, 10.849], [0.844, 1.93, 6.433], [7.196, 6.24, 7.926], [6.655, 10.052, 5.575], [10.175, 5.834, 5.446], [0.658, 8.065, 10.496], [0.033, 5.644, 9.967], [2.39, 1.992, 6.996], [2.622, 7.402, 12.135], [2.865, 0.848, 10.904], [7.415, 8.677, 5.969], [7.01, 0.395, 11.576], [9.929, 3.095, 10.095], [3.132, 0.901, 9.308], [9.21, 0.554, 8.102], [8.287, 7.394, 8.344], [0.226, 10.01, 16.502], [6.299, 2.237, 5.711], [8.869, 8.301, 5.325], [2.209, 8.361, 10.881], [10.222, 1.77, 7.632], [9.425, 1.577, 12.01], [9.882, 8.77, 15.937], [4.925, 5.678, 13.797], [7.6, 8.695, 7.611], [8.992, 0.361, 9.698], [2.43, 9.941, 7.236], [0.146, 2.539, 11.476], [3.967, 9.924, 17.956], [2.181, 4.971, 19.958], [2.418, 1.64, 18.242], [5.591, 8.856, 23.57], [3.845, 0.925, 19.403], [0.523, 6.949, 18.134], [2.093, 8.858, 23.572], [6.855, 10.248, 17.736], [9.124, 5.307, 19.833], [6.83, 6.799, 15.571], [5.514, 5.005, 19.81], [3.838, 6.453, 21.567], [3.428, 5.089, 13.868], [7.014, 5.567, 17.243], [3.836, 2.455, 23.143], [9.089, 6.417, 23.528], [0.34, 9.178, 21.758], [2.09, 3.604, 23.581], [2.339, 7.142, 16.131], [5.587, 1.162, 23.514], [5.845, 8.17, 16.704], [2.09, 10.293, 22.038], [0.332, 1.207, 21.558], [5.592, 10.293, 22.041], [3.836, 1.202, 21.558], [9.676, 6.59, 12.198], [9.091, 10.297, 22.044], [9.091, 8.86, 23.576], [0.0, 2.856, 18.779], [3.841, 9.176, 21.752], [7.34, 1.206, 21.562], [3.841, 7.709, 23.148], [0.454, 4.887, 18.857], [5.582, 8.67, 18.59], [0.337, 2.455, 23.148], [0.523, 0.994, 19.313], [5.584, 3.604, 23.571], [6.098, 9.968, 15.704], [7.267, 5.681, 19.191], [7.144, 1.098, 19.195], [7.342, 7.709, 23.149], [0.945, 5.025, 14.918], [5.588, 5.044, 22.047], [2.088, 5.044, 22.054], [2.704, 4.38, 15.712], [2.039, 4.787, 17.56], [0.34, 7.711, 23.153], [9.088, 1.164, 23.519], [4.27, 9.793, 14.999], [1.762, 9.856, 15.938], [9.932, 4.815, 17.058], [9.09, 5.047, 22.055], [7.343, 6.455, 21.566], [0.187, 6.565, 15.99], [8.752, 6.496, 15.067], [4.918, 7.139, 14.473], [7.34, 3.929, 21.761], [7.344, 9.178, 21.756], [2.084, 10.372, 20.017], [2.09, 6.416, 23.524], [9.094, 0.227, 19.811], [2.086, 1.162, 23.509], [0.339, 3.93, 21.766], [5.593, 6.413, 23.519], [9.413, 2.883, 16.806], [5.483, 1.433, 15.976], [3.835, 3.926, 21.756], [7.338, 2.458, 23.148], [9.087, 3.606, 23.58], [3.772, 5.259, 18.726], [4.006, 7.24, 18.644], [0.336, 6.458, 21.57], [10.149, 1.017, 16.486], [7.208, 7.623, 19.126], [4.433, 4.454, 16.955], [7.29, 8.752, 14.653], [7.81, 2.615, 17.987], [6.276, 3.354, 16.413], [2.304, 8.374, 17.806], [4.272, 1.116, 11.668], [9.588, 8.151, 19.599], [3.32, 0.918, 16.187], [6.224, 2.728, 12.519], [9.264, 8.262, 13.71], [2.476, 2.562, 15.333], [6.125, 4.976, 14.684], [1.228, 5.68, 12.883], [2.909, 8.231, 14.371], [5.628, 10.214, 19.97], [8.126, 3.951, 13.072], [5.397, 2.108, 19.011]]}, "run_times": ["melt and quench of 2 cells with the learned potential PET-MAD, 64 runs (163 atoms): 2,035 to 5,457 s each on 4 vCPUs (AMD EPYC, Intel Xeon).", "r²SCAN relaxation, 127 runs (163 atoms): 138 to 1,285 s each on 16 vCPUs (AMD EPYC, Intel Xeon).", "HSE06 single point, 4 runs (163 atoms): 678 to 1,212 s each on 16 vCPUs (Intel Xeon)."]}